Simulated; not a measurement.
{"formula": "Cs2NaSbS4", "space_group": "Fddd", "property": "electric field gradients and quadrupole couplings", "method": {"name": "r²SCAN+rVV10", "program": "dft", "known_error": "In our tests on 74 crystals, 83 quadrupole couplings of various elements lay typically 10% from the measured ones, and within 25% four times in five, though small ones can be far off."}, "notes": ["The gradients are for atoms at rest. Vzz is the tensor's principal value of largest size. A coupling is the size of eQVzz/h, for the isotope's tabulated quadrupole moment Q (Stone, IAEA, INDC(NDS)-0833, 2021).", "Spin–orbit coupling is left out, which can move the gradients at and beside Sb. In our tests it moved some heavy elements' by next to nothing, and Bi's in Bi₂Se₃ by over half.", "The remaining notes are on the crystal's structure and ground state.", "The gap in r²SCAN+rVV10 is typically 20 to 30% too narrow, by our tests."], "caution": "Some of these results are doubtful; see the notes after them.", "structure": {"origin_choice": 2, "cell": {"a": 6.418, "b": 13.749, "c": 24.797}, "sites": [["Cs", "16g", 0.125, 0.125, 0.3026], ["Na", "8a", 0.125, 0.125, 0.125], ["Sb", "8b", 0.125, 0.125, 0.625], ["S", "32h", 0.0848, 0.2734, 0.8219]], "relaxed_in": "r²SCAN+rVV10", "starting_structure": "a calculated one from the Alexandria database"}, "values": {"sites": {"Cs": {"Vzz_1e21_V_per_m2": 10.7, "asymmetry": 0.6, "isotope": "133Cs", "quadrupole_coupling_size_MHz": 0.885, "highest_NQR_line_MHz": 0.182}, "Na": {"Vzz_1e21_V_per_m2": -0.59, "asymmetry": 0.52, "isotope": "23Na", "quadrupole_coupling_size_MHz": 1.48, "highest_NQR_line_MHz": 0.775}, "Sb": {"Vzz_1e21_V_per_m2": 1.78, "asymmetry": 0.98, "isotope": "121Sb", "quadrupole_coupling_size_MHz": 23.4, "highest_NQR_line_MHz": 6.2}, "S": {"Vzz_1e21_V_per_m2": 19.3, "asymmetry": 0.03, "isotope": "33S", "quadrupole_coupling_size_MHz": 32.5, "highest_NQR_line_MHz": 16.2}}}, "ground_state": {"method": "r²SCAN+rVV10", "program": "dft", "energy_above_hull_meV_per_atom": 80, "magnetic_order": "none"}, "notes_on_the_results": {"notes": ["By Löwdin's projections, Sb's p orbital along the axis of Vzz holds 0.84 electrons, and the two across it 0.85 each on average. These counts move charge from anions to cations, so they compare only between sites with like neighbours, and to about 0.03 electron. In our tests an imbalance of under 0.2 electron followed the gradient poorly.", "Where the asymmetry is near 1, Vzz's sign and axis say little."]}, "run_times": {"this_property": ["r²SCAN+rVV10 single point with electric field gradients (16 atoms, 80 k-points): 15 s on 16 vCPUs (Intel Xeon).", "r²SCAN+rVV10 single point (16 atoms, 80 k-points): 36 s on 16 vCPUs (Intel Xeon).", "Together these used 14 vCPU-minutes."]}}